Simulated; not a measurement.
{"formula": "Li3RhH6", "space_group": "Pnma", "property": "surface energy and band edges", "of": {"face": "(0 0 1)", "termination": "H, with Li at 0.30 Å, 2 H at 0.77 Å and Rh at 1.36 Å beneath it as cut"}, "method": {"name": "r²SCAN on a slab, with HSE06 for the band edges that are marked so", "program": "dft", "known_error": "In our tests on ten faces, ionisation energies were on average 0.4 eV off in HSE06 and 0.8 in r²SCAN, and up to 1.1 and 1.7 too low (MgO), and seven faces' affinities 0.3 and 0.4 eV off on average, and up to 0.9 and 1.2; the surface energy is untested."}, "notes": ["The band edges are the crystal's own, and leave out the face's states in the gap.", "The cut isn't flat, but goes round some atoms.", "The slab is bare and stoichiometric. A learned potential (PET-OMat) chose its cut and starting positions, from which r²SCAN relaxed it, with its middle held. A reconstruction may have been missed.", "The remaining notes are on the crystal's structure and ground state.", "The gap in r²SCAN is typically 20 to 30% too narrow, by our tests."], "caution": "Some of these results are doubtful; see the notes after them.", "structure": {"cell": {"a": 8.43, "b": 4.729, "c": 8.467}, "sites": [["Li", "4c", 0.0427, 0.25, 0.1299], ["Li", "4c", 0.2236, 0.25, 0.7479], ["Li", "4c", 0.3995, 0.25, 0.0229], ["Rh", "4c", 0.2258, 0.25, 0.3967], ["H", "4c", 0.1171, 0.25, 0.5578], ["H", "4c", 0.3286, 0.25, 0.2345], ["H", "8d", 0.106, 0.0079, 0.3244], ["H", "8d", 0.1546, 0.5037, 0.9665]], "relaxed_in": "r²SCAN", "starting_structure": "a calculated one from the Materials Project", "slab": {"atoms": 120, "thickness_A": 25.4, "surface_cell": {"a": 4.73, "b": 8.43, "gamma": 90.0}}}, "values": {"surface_energy_J_per_m2": 0.47, "ionisation_energy_eV": 5.87, "electron_affinity_eV": 2.99, "ionisation_energy_hse06_eV": 6.25, "electron_affinity_hse06_eV": 2.74, "gap_at_face_eV": 2.74, "filled_surface_states_above_valence_top_eV": 0.14, "tensile_surface_stress_averaged_over_directions_N_per_m": 0.4, "outer_atoms_move_out_from_slab_middle_A": {"H": 0.15}}, "ground_state": {"method": "r²SCAN", "program": "dft", "energy_above_hull_meV_per_atom": 0, "magnetic_order": "none"}, "notes_on_the_results": {"notes": ["Relaxed in a learned potential, the crystal itself gains a little by distorting, which may have lowered this surface energy by up to 0.03 J/m².", "The cut breaks 25.1 Li–H (1.84 to 2.06 Å) bonds per nm², besides 10.0 Li–H (2.45 Å) contacts, for the two new faces together.", "Another cut of this face gives 0.42 J/m²."]}, "run_times": {"this_property": ["The learned potential PET-OMat, first guess at the structure, which DFT may not use (40 atoms): 13 s on 4 vCPUs (AMD EPYC).", "The learned potential PET-OMat, screening and relaxations of candidate slabs, 4 runs: from 3.0 min (at most 128 atoms, 1 face) to 13 min (at most 128 atoms, 9 faces) on 16 vCPUs, summing to 32 min.", "r²SCAN relaxation in a fixed cell, 8 runs (8 k-points, cell with vacuum): from 18 s (80 atoms, 5 steps) to 32 s (120 atoms, 5 steps) on 16 vCPUs, summing to 3.2 min.", "r²SCAN single point, 11 runs (cell with vacuum): from 8 s (80 atoms, 6 k-points) to 20 s (120 atoms, 10 k-points) on 16 vCPUs, summing to 2.6 min.", "r²SCAN single point, 4 runs: from 8 s (40 atoms, 45 k-points) to 31 s (80 atoms, 6 k-points, cell with vacuum) on 4 vCPUs (AMD EPYC), summing to 63 s.", "r²SCAN single point with band energies, 4 runs (120 atoms, cell with vacuum): from 30 s (15 k-points, bands at 22 k-points) to 51 s (10 k-points, bands at 18 k-points) on 16 vCPUs (AMD EPYC), summing to 2.7 min.", "r²SCAN single point with band energies (40 atoms, 45 k-points, bands at 1 k-point): 10 s on 4 vCPUs (AMD EPYC).", "HSE06 single point with band energies (40 atoms, 45 k-points, bands at 1 k-point): 27 s on 16 vCPUs (AMD EPYC).", "HSE06 single point, 4 runs (80 atoms, 6 k-points, cell with vacuum): 44 to 52 s each on 16 vCPUs (AMD EPYC), summing to 3.2 min.", "Together these used 12 vCPU-hours.", "These runs were for 4 cuts of its faces together."]}}